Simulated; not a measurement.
{"film": "amorphous Si₃N₄", "gas": "Ne", "method": "Plane-wave PAW DFT in VASP 6.6.1, at Γ, in fixed periodic cells with one neutral molecule or atom of the gas. The learned potential PET-MAD-S 1.6, with D3, proposed the sites and paths, and chose the optimiser's steps. Any structure here was then relaxed on r²SCAN+rVV10's own forces, with a cutoff of 400 eV and VASP's standard PAW datasets for most non-metals. Those settings also gave the vibrations, and leave multiple bonds such as N₂'s about 1% too long. Energies are single points at those structures, with more accurate datasets and a cutoff of 600 eV, in r²SCAN+rVV10, rev-vdW-DF2, PBE0-D3(BJ) and r²SCAN. The last lacks long-range dispersion, and any of them may prefer another site or path than the first's. Spin is assumed to be absent. Energies have no zero-point or thermal term, unless they say so.", "cells": "The film is modelled by 6 periodic cells, with no surface, which were chosen from 32 for a low energy, a wide gap and few dangling bonds. First learned NEP potentials quenched them from the melt at a median of about 20 K/ps and a chosen density, with springs against gas molecules, and the learned PET-MAD-S 1.6 annealed those. r²SCAN, in an earlier build of our DFT code, then aged each by keeping whichever of over 100 local disturbances lowered it, and r²SCAN+rVV10 relaxed it to zero stress. This case tried 5 of them, with their atoms relaxed again in VASP.", "check_against_measurements": "This case has no verdict of its own. r²SCAN+rVV10's medians, with zero-point energy, were compared with measurements by marks that were set beforehand. Plain, melt-quenched amorphous SiO₂ passes, against silica glass. For He, Ne, H₂, O₂, Ar and N₂ the barriers to diffusion are off by 0.11 eV (14%) on average, and the permeabilities, at 200 to 1,000 °C, by a factor of 5. With Kr too, the permeabilities' activation energies are off by 0.16 eV (19%). Ar's barriers are too high, and O₂'s and N₂'s too low. SiO₂ of ordinary density that was built by bond switching is too open: its permeabilities are about 30 times too high, and their activation energies just miss their mark of 25%. A looser set of four barriers to diffusion, whose real films may differ from these cells, is off by 44%, and misses its mark of 35%. He's in amorphous ZrSiO₄ is within 1%, and water's is too low by under 10% in SiO₂ and by about a quarter in porous SiCOH, but H₂'s in hydrogenated carbon is six times too high. Against membranes that probably have pores or defects, with no mark, the activation energies of He and H₂ in SiC:H are six to eight times too high, and in the most methylated SiCOH, He's is about 20% too high and CO₂'s a third of the measured one. So a deposited film may pass a gas far more easily than these cells do.", "known_errors": "These are of the barrier to permeation in r²SCAN+rVV10, with percentages of the values' mean size. A case's cells scatter by 0.42 eV (37%) on average, as a standard deviation, so a median of five is itself rough. In cells of 22 films, nearly all of light elements, eight k-points or single points in a second code (our DFT code) each moved it by under 0.01 eV (under 1%) on average. Relaxing at the final settings moved it by 0.02 eV (1%), mostly through one cell that fell by a fifth. In the learned potential, eight copies of the cell with one molecule lowered it by 0.04 eV (3%) on average, and by up to 0.12 eV, in the 20 that converged. A harder search from another seed gave the same value, to 0.03 eV, in 24 of 28 cells, a lower one in two, a higher one in one, and no path in one. ", "film_alone": {"atoms_in_a_cell": {"N": 64, "Si": 48}, "density_g_per_cm3": 3.08, "median_gap_at_Γ_eV": {"r²SCAN+rVV10": 3.24, "rev-vdW-DF2": 2.81, "PBE0-D3(BJ)": 4.89, "r²SCAN": 3.26}}, "definitions": "A cell's path is the lowest that was found on which the gas can go on without end, in any one direction, through the periodic film. A window is a narrow place between two voids, and a top is a maximum of the energy along a path. The barrier to permeation is the highest top's energy minus the free gas's, and is negative where the whole path lies below that. The barrier to diffusion is that top's energy minus the cell's lowest site's, for a gas that has come to equilibrium among the sites. The gas has to stay whole, with no new covalent bond, though it may bind to a metal's ion, and H₂O, NH₃, HF and H₂ to any cation. Nothing here includes pinholes, cracks, grain boundaries, pores wider than a cell or transport after a reaction, any of which can carry far more in a real film. The potential searched the windows, dropping any hop in which the gas reacts, and it alone shows that a path joins up. DFT converged those of its tops that could be the highest, and their rivals, and then relaxed to both sides of the highest. A ring is a loop of the film's bonds at that top. The gas is followed in straight lines from the top to the minima on both sides, and may cross the smallest ring well before or after the top, which counts only if that ring is still whole. A larger ring is also named if one was found around the gas at the top. A top's lowest vibration is taken for the one along the path, and is left out. The gas's vibrations are harmonic, with the film held. One whose force constant is negative or under 0.05 eV/Å² is listed as soft, and is raised to that wherever it's used. The film's strain energy is that of its atoms as they stand, with the gas taken away, minus the relaxed film's. Two of the film's atoms count as bonded up to 0.33 Å beyond their covalent radii's sum, but not a metal to a metal, Si or Ge, nor two cations that only share an edge. A bond is listed as broken or made only if their distance also changes by more than 0.5 Å.", "cells_with_a_value": 5, "median_barrier_to_permeation_eV": {"r²SCAN+rVV10": 4.38, "rev-vdW-DF2": 4.39, "PBE0-D3(BJ)": 4.49, "r²SCAN": 4.52}, "methods_with_dispersion_agree_on_that": {"on_the_sign": true, "spread_eV": 0.11, "as_a_percent_of_r²SCAN+rVV10's": 3}, "median_barrier_to_diffusion_eV": {"r²SCAN+rVV10": 4.11, "rev-vdW-DF2": 3.96, "PBE0-D3(BJ)": 4.1, "r²SCAN": 4.12}, "r²SCAN+rVV10's_medians_with_the_gas's_zero-point_energy_eV": {"permeation": 4.43, "diffusion": 4.13}, "rough_permeability": {"about": "By transition-state theory at each cell's highest top alone: (kT/h) × (q_top/q_gas) × exp(−E/kT) × L²/(3V) ÷ RT. E is the barrier to permeation with no zero-point energy, L the path's repeat and V the cell's volume. q_top is the partition function of the gas's vibrations there, less the lowest, and q_gas the free ideal gas's in a unit volume, both from the bottoms of their wells. Every method takes r²SCAN+rVV10's vibrations. For a dilute gas, the flux through a film is this times the difference in pressure, divided by the thickness. It leaves out other paths and tops, tunnelling, the film's own motion and any change in the film on heating. It's therefore uncertain by a power of ten at best, and by many where the barrier is high, the film is cold or the cells differ.", "median_log10_of_mol_per_m_s_Pa": {"25 °C": {"r²SCAN+rVV10": -88.8, "rev-vdW-DF2": -89.0, "PBE0-D3(BJ)": -90.5, "r²SCAN": -91.3}, "200 °C": {"r²SCAN+rVV10": -61.2, "rev-vdW-DF2": -61.4, "PBE0-D3(BJ)": -62.1, "r²SCAN": -62.8}, "400 °C": {"r²SCAN+rVV10": -47.3, "rev-vdW-DF2": -47.4, "PBE0-D3(BJ)": -47.8, "r²SCAN": -48.2}, "900 °C": {"r²SCAN+rVV10": -33.0, "rev-vdW-DF2": -33.2, "PBE0-D3(BJ)": -33.2, "r²SCAN": -33.5}}, "r²SCAN+rVV10's_in_each_cell": {"25 °C": [-63.0, -83.6, -89.4, -90.3, -88.8], "200 °C": [-45.0, -58.0, -61.5, -62.2, -61.2], "400 °C": [-35.8, -45.0, -47.3, -47.9, -47.3], "900 °C": [-26.6, -31.9, -33.0, -33.5, -33.2]}}, "by_cell": {"cell 1": {"search": "The potential tried 71 windows and relaxed 14 hops among 22 sites, in 6,487 force calls. The path repeats after 10.6 Å. DFT was run at 1 of its 6 tops, and at 0 of rival paths.", "highest_top": {"energy_above_the_free_gas_eV": {"r²SCAN+rVV10": 2.85, "rev-vdW-DF2": 2.95, "PBE0-D3(BJ)": 2.93, "r²SCAN": 3.0}, "r²SCAN+rVV10": {"it_is": "a converged saddle", "zero-point_energy_above_the_free_gas's_eV": 0.05, "gas's_wavenumbers_per_cm": [340, 490], "nearest_contacts_Å": "Ne···N 2.23, Ne···N 2.25, Ne···N 2.27, Ne···Si 2.34, Ne···N 2.39, Ne···Si 2.40", "gas's_Bader_charge": -0.09, "from_its_centre_to_the_untouched_film's_nearest_atom_Å": 2.01, "film's_largest_move_Å": "N 0.26", "film's_strain_energy_eV": 0.67, "film's_bonds_changed": "none", "film's_atoms_within_4_Å_of_that_centre": "N 0.52 0.48 -2.12; N -0.74 -1.79 1.16; N 1.83 1.16 0.69; Si -1.85 -0.47 1.36; N -2.28 -0.62 -0.36; Si 0.44 1.63 1.70; Si 1.80 1.20 -1.04; Si -1.35 -2.13 -0.42; N -0.99 0.79 2.25; N -0.19 -2.46 -1.66; Si 0.52 -1.23 -2.72; Si -0.86 1.59 -2.51; N 0.06 3.16 0.93; N 1.32 2.80 -1.55; N -1.35 2.89 -1.41; Si 0.09 -2.53 2.44; Si -3.22 0.34 -1.45; N 3.26 0.42 -1.54; N 2.76 -0.75 2.27; Si 0.05 3.61 -0.70; Si 3.27 0.75 1.61; N -2.27 0.68 -2.91; N -3.09 -1.18 2.22"}}, "barrier_to_diffusion_eV": {"r²SCAN+rVV10": 2.8, "rev-vdW-DF2": 2.75, "PBE0-D3(BJ)": 2.74, "r²SCAN": 2.8}, "the_step_across_that_top_in_r²SCAN+rVV10": {"gas's_move_Å": 3.7, "film's_largest_move_Å": 0.2, "smallest_ring_found_that_the_gas_passes_through": "Si₅N₅", "top_above_the_minima_on_its_two_sides,_at_the_relaxations'_settings_eV": [2.26, 0.83]}}, "cell 2": {"search": "The potential tried 74 windows and relaxed 27 hops among 27 sites, in 15,732 force calls. The path repeats after 10.6 Å. DFT was run at 3 of its 4 tops, and at 2 of rival paths.", "highest_top": {"energy_above_the_free_gas_eV": {"r²SCAN+rVV10": 4.06, "rev-vdW-DF2": 4.21, "PBE0-D3(BJ)": 4.13, "r²SCAN": 4.21}, "r²SCAN+rVV10": {"it_is": "a converged saddle", "zero-point_energy_above_the_free_gas's_eV": 0.06, "gas's_wavenumbers_per_cm": [360, 580], "nearest_contacts_Å": "Ne···N 2.07, Ne···N 2.15, Ne···N 2.26, Ne···Si 2.36, Ne···N 2.41, Ne···Si 2.42", "gas's_Bader_charge": -0.09, "from_its_centre_to_the_untouched_film's_nearest_atom_Å": 1.69, "film's_largest_move_Å": "N 0.39", "film's_strain_energy_eV": 1.2, "film's_bonds_changed": "none", "film's_atoms_within_4_Å_of_that_centre": "N -1.72 0.97 0.62; N 1.25 -1.41 -1.03; N 1.71 0.44 1.40; Si 1.80 -1.31 0.79; N -1.51 -0.62 -1.77; Si -1.93 0.96 -1.10; Si -0.33 -2.02 -1.53; N 1.83 1.50 -1.14; Si 2.05 -0.07 -1.79; Si 1.69 2.10 0.45; Si -2.13 -0.10 1.92; Si -0.98 2.36 1.33; Si 0.75 0.64 2.81; N 0.16 3.00 0.26; N -0.71 -0.20 2.94; N 0.78 -2.37 1.90; N -1.11 2.23 -2.00; N -0.04 2.14 2.70; N -2.18 -1.82 2.01; Si -0.70 -1.88 2.86; N -0.41 -3.46 -0.54; Si -0.70 3.68 -1.11; Si -1.70 -0.59 -3.52; N 3.36 -2.00 0.68"}}, "barrier_to_diffusion_eV": {"r²SCAN+rVV10": 3.54, "rev-vdW-DF2": 3.5, "PBE0-D3(BJ)": 3.46, "r²SCAN": 3.53}, "the_step_across_that_top_in_r²SCAN+rVV10": {"gas's_move_Å": 4.1, "film's_largest_move_Å": 0.3, "smallest_ring_found_that_the_gas_passes_through": "Si₅N₅", "top_above_the_minima_on_its_two_sides,_at_the_relaxations'_settings_eV": [2.13, 1.14]}}, "cell 3": {"search": "The potential tried 74 windows and relaxed 38 hops among 34 sites, in 19,790 force calls. The path repeats after 18.5 Å. DFT was run at 5 of its 12 tops, and at 9 of rival paths.", "highest_top": {"energy_above_the_free_gas_eV": {"r²SCAN+rVV10": 4.45, "rev-vdW-DF2": 4.7, "PBE0-D3(BJ)": 4.51, "r²SCAN": 4.57}, "r²SCAN+rVV10": {"it_is": "the highest of a few structures that were relaxed across the path, as no saddle converged near the proposed one", "zero-point_energy_above_the_free_gas's_eV": 0.05, "gas's_wavenumbers_per_cm": [360, 450], "nearest_contacts_Å": "Ne···N 2.15, Ne···N 2.17, Ne···N 2.28, Ne···N 2.31, Ne···Si 2.44, Ne···Si 2.47", "gas's_Bader_charge": -0.09, "from_its_centre_to_the_untouched_film's_nearest_atom_Å": 1.69, "film's_largest_move_Å": "Si 0.82", "film's_strain_energy_eV": 2.01, "film's_bonds_changed": {"broken": {"Si–N": 1}}, "film's_atoms_within_4_Å_of_that_centre": "N 0.20 0.84 -1.97; N -1.44 -1.47 0.67; N 1.84 0.74 1.13; N -1.16 1.40 1.43; Si 2.33 -0.69 0.19; Si 0.50 1.24 2.08; N 1.80 -1.04 -1.43; Si -2.18 -0.07 1.40; N 1.40 -1.86 1.18; Si -0.67 -0.47 -2.50; Si -0.03 -2.55 0.66; Si 1.89 0.49 -2.20; Si -1.12 1.89 -2.22; N -2.16 2.31 -0.94; N 0.37 -0.03 3.30; Si 1.19 -2.48 -2.00; N 3.23 0.78 -1.00; Si -1.97 2.78 0.77; N -2.10 0.38 -2.76; N -0.19 -1.98 -2.94; N 0.79 -3.40 -0.69; Si 3.08 1.73 0.54; N -3.68 0.12 0.48; Si -2.44 -2.86 0.41; N -2.45 -0.11 3.11; N 0.84 2.86 2.66"}}, "barrier_to_diffusion_eV": {"r²SCAN+rVV10": 4.32, "rev-vdW-DF2": 4.4, "PBE0-D3(BJ)": 4.24, "r²SCAN": 4.29}, "the_step_across_that_top_in_r²SCAN+rVV10": {"gas's_move_Å": 4.3, "film's_largest_move_Å": 1.4, "smallest_ring_found_that_the_gas_passes_through": "Si₄N₄", "larger_ring_found_around_the_gas_at_the_top": "Si₆N₆", "top_above_the_minima_on_its_two_sides,_at_the_relaxations'_settings_eV": [4.34, 0.24]}}, "cell 4": {"search": "The potential tried 74 windows and relaxed 32 hops among 28 sites, in 18,376 force calls. The path repeats after 10.9 Å. DFT was run at 1 of its 5 tops, and at 4 of rival paths.", "highest_top": {"energy_above_the_free_gas_eV": {"r²SCAN+rVV10": 4.47, "rev-vdW-DF2": 4.55, "PBE0-D3(BJ)": 4.51, "r²SCAN": 4.6}, "r²SCAN+rVV10": {"it_is": "a converged saddle", "zero-point_energy_above_the_free_gas's_eV": 0.05, "gas's_wavenumbers_per_cm": [330, 540], "nearest_contacts_Å": "Ne···Si 2.08, Ne···N 2.17, Ne···N 2.19, Ne···N 2.20, Ne···Si 2.41, Ne···N 2.67", "gas's_Bader_charge": -0.09, "from_its_centre_to_the_untouched_film's_nearest_atom_Å": 1.28, "film's_largest_move_Å": "Si 1.04", "film's_strain_energy_eV": 1.95, "part_of_that_which_stays_once_the_film_is_relaxed_without_the_gas_eV": 0.18, "film's_bonds_changed": {"broken": {"Si–N": 1}, "made": {"Si–N": 1}}, "film's_atoms_within_4_Å_of_that_centre": "Si 1.86 -0.94 -0.04; N -2.02 0.66 -0.46; N 1.32 -0.82 -1.54; N -0.17 1.04 1.93; Si -1.78 0.93 1.33; N 1.21 -1.57 1.79; Si 0.92 -0.02 2.78; Si 0.35 -1.93 -2.22; Si -1.54 2.02 -1.57; Si -2.57 -0.79 -1.38; N 2.98 0.35 0.36; N 0.11 2.47 -1.82; N -1.38 -1.63 -2.40; N 1.57 2.87 0.66; Si 0.86 2.41 2.15; N -0.86 -3.22 0.76; Si -0.34 -2.73 2.31; N -3.17 -1.88 -0.27; N -2.49 0.27 2.81; Si 0.75 3.64 -0.67; Si 3.11 2.09 0.52; N 3.08 -2.24 0.05; N 1.95 1.32 3.01; N -2.49 2.44 1.70; N 0.71 -3.56 -1.46"}}, "barrier_to_diffusion_eV": {"r²SCAN+rVV10": 4.4, "rev-vdW-DF2": 4.34, "PBE0-D3(BJ)": 4.3, "r²SCAN": 4.38}, "the_step_across_that_top_in_r²SCAN+rVV10": {"gas's_move_Å": 4.8, "film's_largest_move_Å": 0.3, "smallest_ring_found_that_the_gas_passes_through": "Si₅N₅", "top_above_the_minima_on_its_two_sides,_at_the_relaxations'_settings_eV": [2.57, 3.28]}}, "cell 5": {"search": "The potential tried 74 windows and relaxed 58 hops among 27 sites, in 21,723 force calls. The path repeats after 10.6 Å. DFT was run at 3 of its 11 tops, and at 9 of rival paths.", "highest_top": {"energy_above_the_free_gas_eV": {"r²SCAN+rVV10": 4.38, "rev-vdW-DF2": 4.39, "PBE0-D3(BJ)": 4.49, "r²SCAN": 4.52}, "r²SCAN+rVV10": {"it_is": "a converged saddle", "zero-point_energy_above_the_free_gas's_eV": 0.05, "gas's_wavenumbers_per_cm": [360, 470], "nearest_contacts_Å": "Ne···N 2.20, Ne···N 2.25, Ne···Si 2.35, Ne···N 2.36, Ne···N 2.43, Ne···Si 2.49", "gas's_Bader_charge": -0.08, "from_its_centre_to_the_untouched_film's_nearest_atom_Å": 1.18, "film's_largest_move_Å": "N 1.26", "film's_strain_energy_eV": 2.37, "part_of_that_which_stays_once_the_film_is_relaxed_without_the_gas_eV": 1.69, "film's_bonds_changed": {"broken": {"Si–N": 1}, "made": {"Si–N": 2}}, "film's_atoms_within_4_Å_of_that_centre": "N 1.79 0.25 -1.26; N -0.86 1.66 1.25; Si -1.90 0.13 1.39; N -1.74 -1.42 0.71; N 0.17 -1.80 -1.63; Si -1.37 -1.91 -0.84; Si 1.75 -1.48 -1.05; Si 2.30 1.14 0.14; N 1.80 0.87 1.84; Si 0.71 2.17 1.67; N 1.49 2.66 0.19; N -2.41 -0.77 -1.74; Si 1.42 1.23 -2.62; N 2.69 -1.81 0.33; Si -1.52 2.93 0.16; N -3.28 0.75 0.61; Si -3.15 0.73 -1.14; N -2.22 2.27 -1.31; N -0.39 -2.62 2.33; Si 0.14 -1.30 -3.30; N -2.05 -0.25 3.06; N 0.44 0.39 -3.72; Si -1.77 -3.17 1.36; N -1.44 -3.66 -0.33; Si -1.02 -1.55 3.54"}}, "barrier_to_diffusion_eV": {"r²SCAN+rVV10": 4.11, "rev-vdW-DF2": 3.96, "PBE0-D3(BJ)": 4.1, "r²SCAN": 4.12}, "the_step_across_that_top_in_r²SCAN+rVV10": {"gas's_move_Å": 3.9, "film's_largest_move_Å": 0.2, "smallest_ring_found_that_the_gas_passes_through": "Si₅N₅", "top_above_the_minima_on_its_two_sides,_at_the_relaxations'_settings_eV": [1.37, 1.63]}}}, "run_times": ["r²SCAN+rVV10 relaxation and vibrations of the free gas, in VASP (1 atoms): 50 s on 16 vCPUs (AMD EPYC).", "single points in r²SCAN+rVV10, then rev-vdW-DF2, then r²SCAN, then PBE0-D3(BJ), in VASP, 16 runs (1 to 113 atoms): 209 to 1,457 s each on 16 vCPUs (AMD EPYC, Intel Xeon).", "r²SCAN+rVV10 relaxation of the film alone, in VASP, 9 runs (112 atoms): 123 to 423 s each on 16 vCPUs (AMD EPYC).", "the search for sites and paths with the learned potential PET-MAD-S 1.6, 5 runs (113 atoms): 1,368 to 3,457 s each on 16 vCPUs (AMD EPYC, Intel Xeon).", "r²SCAN+rVV10 relaxation of the gas at a site, in VASP, 10 runs (113 atoms): 133 to 403 s each on 16 vCPUs (AMD EPYC, Intel Xeon).", "r²SCAN+rVV10 search for the saddle at a top, in VASP, 37 runs (113 atoms): 229 to 2,810 s each on 16 vCPUs (AMD EPYC, Intel Xeon).", "r²SCAN+rVV10 relaxations from both sides of the highest top, in VASP, 5 runs (113 atoms): 827 to 1,496 s each on 16 vCPUs (AMD EPYC, Intel Xeon).", "single points in r²SCAN+rVV10, in VASP, 10 runs (112 atoms): 138 to 255 s each on 16 vCPUs (AMD EPYC, Intel Xeon).", "r²SCAN+rVV10 vibrations of the gas in the held film, in VASP, 10 runs (113 atoms): 259 to 574 s each on 16 vCPUs (AMD EPYC, Intel Xeon)."]}